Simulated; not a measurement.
{"formula": "Y3Pd7Ge4", "space_group": "C2/m", "property": "optical response and colour of a metal", "method": {"name": "r²SCAN", "program": "dft", "known_error": "In our tests on 21 metals, its reflectance near 633 nm missed the measured one by 4 percentage points in the median, but by 19 to 28 in copper, TiN and AuAl₂, and in an earlier test by 38 in VN."}, "notes": ["The spectrum is that of independent particles, without local fields or spin–orbit coupling. The free electrons' damping isn't calculated, but taken as 0.1 eV. The transitions between bands are smeared by 0.1 eV, and their lifetimes, which would smooth peaks and dips, are left out.", "A reflectance is a flat surface's at normal incidence, and the colour is that of its mirror reflection in daylight. They and ε are means over polarisations. The film is free-standing and has that mean ε, and the sunlight is AM1.5G. The sphere is far smaller than the wavelength, and a value for a range is a mean over photon energy.", "The lowest plasmon is taken as the first energy at which ε₁ rises through zero with an ε₂ under 2, or under 5 if that zero is sharp. The strongest peak of energy loss can lie far higher. Over 8 eV ε₁ often grazes zero, so the plasmon can be many eV wide, and another zero could have counted. Its energy hasn't been tested against measurement."], "values": {"unscreened_plasma_energy_of_free_electrons_eV": 2.81, "least_unscreened_plasma_energy_over_polarisations_eV": 2.54, "polarisation_of_plasmon_and_onset": "in the direction in which the crystal conducts best", "lowest_plasmon_eV": 13.86, "interband_onset_eV": null, "reflectance_percent": {"450 nm": 48, "550 nm": 49, "633 nm": 51, "650 nm": 52}, "permittivity_at_633_nm": {"ε1": -0.57, "ε2": 16}, "interband_ε2": {"0.5 eV": 79, "0.75 eV": 58, "1 eV": 35, "1.25 eV": 24, "1.5 eV": 20, "2 eV": 16, "3 eV": 11, "5 eV": 6.0}, "plasmonic_quality_−ε1/ε2_at_633_nm": 0.04, "colour_CIELAB": {"L*": 76, "a*": 0, "b*": 2, "C*": 2}, "sunlight_absorbed_by_an_opaque_piece_percent": 44, "daylight_through_a_10_nm_film_percent": 29, "width_of_hyperbolic_range_eV": 0.0, "absorption_of_a_small_sphere_in_water_um2_per_um3": {"400 to 700 nm": 18, "700 to 1350 nm": 6.2}, "mean_interband_ε2_from_800_to_2500_nm": 40}, "structure": {"cell": {"a": 15.668, "b": 4.076, "c": 9.527, "beta": 125.34}, "sites": [["Y", "2a", 0, 0, 0], ["Y", "4i", 0.3255, 0, 0.3288], ["Pd", "2c", 0, 0, 0.5], ["Pd", "4i", 0.1693, 0, 0.4251], ["Pd", "4i", 0.3066, 0, 0.9679], ["Pd", "4i", 0.4897, 0, 0.7168], ["Ge", "4i", 0.109, 0, 0.8259], ["Ge", "4i", 0.3355, 0, 0.7343]], "relaxed_in": "r²SCAN", "starting_structure": "a calculated one from the Alexandria database"}, "ground_state": {"method": "r²SCAN", "program": "dft", "energy_above_hull_meV_per_atom": 3, "magnetic_order": "none"}, "notes_on_the_results": {"notes": ["The free electrons' plasma energy is 2.81 eV (3.2 along b, 2.7 at 24° from a and 2.5 at 60° from c). The plasmon is given for light polarised in the direction in which the crystal conducts best. That polarisation's ε₁ first rises through zero at 1.57 eV, but with an ε₂ of 21 that is too damped to count as a plasmon. The lowest zero that is sharp, or has little loss, is the plasmon at 13.86 eV.", "For light polarised in the direction in which the crystal conducts best, the ε₂ of the transitions between bands is already over 1 at 0.3 eV, the lowest energy that is looked at, so no onset is given. A clear window, in which it stays under 1 just above the plasmon, is looked for only where the plasmon lies under 5 eV.", "At 633 nm, by axis, ε is −1.3 + 11i perpendicular to the ab plane, −0.80 + 21i along b and 0.38 + 16i along a. Depending on the polarisation, the reflectance runs from 47 to 55%, a contrast of 8 points.", "The absorption of a small sphere of it in water has no strong, clear peak between 0.5 and 5 eV, but rises to 70 μm² per μm³ by 5 eV. The sphere's plasmon needs ε₁ near −3.5 and a small ε₂.", "From 1.89 eV to 3.71 eV, ε₁ is negative for one polarisation and positive for another, and that is the widest of several such stretches. But to count as hyperbolic it has to be larger in size than ε₂ in both, and no such range is 0.05 eV wide. Within that stretch it comes nearest at 2.39 eV, where ε is −3.6 + 15i along b and 3.4 + 14i at 21° from c."]}, "run_times": {"this_property": ["r²SCAN single point with independent-particle optics (14 atoms, 288 k-points, 232 bands, k·p interpolation between the k-points): 2.0 min on 16 vCPUs (AMD EPYC)."]}}